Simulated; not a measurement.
{"formula": "Sc3Al", "space_group": "Immm", "property": "orbital make-up of the electronic states", "method": {"name": "r²SCAN, with Löwdin's projections of the states", "program": "our DFT code", "known_error": "In our tests on 61 crystals, our DFT code and VASP agreed within 0.05 eV on a centre and 1 point on a share nine times in ten, but another choice of orbitals often changes a share by 10 to 60% of itself, and typically moves a centre by 0.1 eV, or by 0.3 for an early metal's d and 0.7 for a metal's p."}, "notes": ["Our DFT code projects the states on free atoms' orbitals, made orthogonal by Löwdin's method, and our own script averages over energy, so counts and shares are approximate.", "A shell's centre is the mean energy of the middle 80% of its filled states, over all its element's atoms, and its marks are the means around their 10% and 90% points. Its count includes its share of the bonds, so a formally empty shell has one too.", "Energies are from the Fermi level, and states are counted down to −17 eV. A shell may have gaps between its marks, so its centre is a mean and needn't be a level. Weight in a distant band can pull a mark far out, and the centre too.", "Densities of states are of both spins, and are converged to about 5%, except beside narrow peaks and in dips. Those at the Fermi level are averaged over about 0.1 eV, so beside a steep edge they take in its tail.", "The rest of the states lies in shells that aren't named, such as most elements' outer s, or in no orbital, as between the atoms. Most metals' empty p shells aren't projected on, so their neighbours' counts and shares take in part of that weight.", "The d shell of Sc is wide enough to take in part of the neighbours' states, so its weight in the filled states and at the Fermi level can be too high."], "caution": "The crystal's structure or ground state is in some doubt; see the notes after the results.", "values": {"filled_shells": {"Sc 3d": {"electrons_per_atom": 1.9, "centre_eV": -1.09, "lower_mark_eV": -3.0, "upper_mark_eV": -0.2}, "Al 3p": {"electrons_per_atom": 2.7, "centre_eV": -2.05, "lower_mark_eV": -4.0, "upper_mark_eV": -0.6}}, "states_at_the_fermi_level_per_eV_per_atom": 0.85, "mean_states_per_eV_per_atom_in_ranges_from_the_fermi_level": {"−1.5 to 0 eV": 0.95, "−0.3 to 0 eV": 0.73, "0 to 0.3 eV": 0.98, "0 to 1.5 eV": 1.25}, "shares_at_the_fermi_level_percent": {"Sc 3d": 80, "Al 3p": 9, "the rest": 11}, "states_at_the_fermi_level_per_eV_per_atom_of_its_element": {"Sc 3d": 0.91, "Al 3p": 0.29}}, "structure": {"cell": {"a": 3.532, "b": 4.847, "c": 10.302}, "sites": [["Sc", "2a", 0, 0, 0], ["Sc", "4j", 0.5, 0, 0.2763], ["Al", "2c", 0.5, 0.5, 0]], "relaxed_in": "r²SCAN", "starting_structure": "a calculated one from the Alexandria database"}, "ground_state": {"method": "r²SCAN", "program": "our DFT code", "energy_above_hull_meV_per_atom": 48, "magnetic_order": "none"}, "notes_on_the_results": {"notes": ["Within 1.5 eV of the Fermi level the density of states, per eV and atom and averaged over about 0.1 eV, is highest (2.28) at +1.45 eV. Within 1.5 eV of the Fermi level it is lowest (0.63) at −1.20 eV.", "The remaining notes are on the crystal's structure and ground state.", "The crystal lies 48 meV per atom above another structure of this formula, one from the Materials Project in space group P6_3/mmc."]}, "run_times": {"this_property": ["Our DFT code, r²SCAN single point with density of states (4 atoms, 11×11×11 k-mesh, 20×20×20 k-mesh for the density of states): 7 s on 16 vCPUs (AMD EPYC)."]}}